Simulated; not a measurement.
{"formula": "CuAuGa2O4", "space_group": "P-6m2", "property": "lattice thermal conductivity", "of": {"temperature_K": 300}, "method": {"name": "the phonons' Boltzmann equation with three-phonon, four-phonon and isotope scattering, and wave-like tunnelling between branches, on forces from r²SCAN", "program": "The DFT code, phono3py 4.13 and FourPhonon 1.3, with our own scripts for the force constants", "known_error": "In our test of r²SCAN near 300 K on 44 crystals that are bonded in three dimensions, it lay typically 13% above single crystals' measured values and 50% above polycrystals', and one in ten was off by a factor of 2."}, "notes": ["Cu and Au are ordered here on sites with like surroundings, over which a real sample may mix them at random. The conductivity is the ordered model's. Scattering by disorder is left out, so the disordered alloy's may be several times lower, above all where it mixes unlike masses.", "The conductivity is a mean over directions, for the perfect lattice as it is at 0 K, whether or not that survives to this temperature.", "The force constants were fitted to the forces in 108 randomly displaced supercells, with Born charges found by perturbation theory with r²SCAN.", "The strongest bonds set the cubic forces' share, which says little of a loosely held atom.", "The carriers' medians are weighted by the heat that each mode carries, and that of the free path needn't be the product of the other two. These medians follow whichever modes still carry the heat, so more scattering can raise them.", "Branches are counted from the lowest at each wavevector.", "The phonons' mesh has 1,445 wavevectors, and a listed mode's share of the heat is that of all its equivalent wavevectors together. The modes nearest Γ also stand for the longer waves that the mesh misses, so their shares, and those of the lowest frequencies, depend on the mesh.", "Tunnelling between branches is in the conductivity, and is left out of the shares of the heat and of the medians.", "The grains' walls are taken to scatter every phonon. The values by axis within one grain include tunnelling.", "An element's sites are numbered in the order in which the structure lists them.", "Wavevectors q are in the reciprocal axes of the conventional cell.", "The values leave out spin–orbit coupling.", "The remaining notes are on the crystal's structure and ground state.", "r²SCAN binds monovalent Cu in oxides too weakly against divalent Cu and the metal, by about 0.1 eV for each Cu atom in our test against measurement. So it makes Cu₂O unstable against CuO and Cu, though the real one is stable.", "r²SCAN puts Cu's and Ag's filled d levels too high, so such a compound's gap is typically 0.8 to 1.5 eV too narrow, and can close."], "structure": {"cell": {"a": 2.986, "c": 11.879}, "sites": [["Cu", "1a", 0, 0, 0], ["Au", "1d", "1/3", "2/3", 0.5], ["Ga", "2i", "2/3", "1/3", 0.2402], ["O", "2g", 0, 0, 0.1556], ["O", "2h", "1/3", "2/3", 0.3236]], "relaxed_in": "r²SCAN", "starting_structure": "a calculated one from the Open Quantum Materials Database"}, "values": {"conductivity_W_per_m_K": 20, "conductivity_by_axis_W_per_m_K": {"a": 19, "b": 19, "c": 22}, "isotopically_pure_conductivity_W_per_m_K": 20, "conductivity_in_100_nm_grains_W_per_m_K": 10, "conductivity_by_axis_within_one_100_nm_grain_W_per_m_K": {"a": 12, "b": 12, "c": 8.3}, "frequency_below_which_heat_is_carried_in_100_nm_grains_cm-1": {"50%": 108, "90%": 276}, "percent_of_heat_by_the_lowest_three_branches_in_100_nm_grains": 31, "lattice_thermal_diffusivity_mm2_per_s": 7.1, "isochoric_heat_capacity_MJ_per_m3_K": 2.83, "heat_carriers": {"median_free_path_nm": 86, "median_speed_km_per_s": 2.8, "median_lifetime_ps": 29, "percent_of_heat_capacity_that_carries_half_the_heat": 1.1}, "frequency_below_which_heat_is_carried_cm-1": {"50%": 66, "90%": 205}, "percent_of_heat_by_frequency_cm-1": {"0 to 50": 39, "50 to 100": 27, "100 to 150": 14, "150 to 200": 9, "200 to 250": 4, "250 to 300": 2, "over 300": 5}, "percent_of_heat_by_branch": {"1": 19, "2": 18, "3": 16, "4": 6, "5": 8, "6": 5, "7 to 24": 28}, "modes_that_carry_the_most_heat": [{"branch": 1, "at": "q = (1/17, 0, 0)", "equivalent_wavevectors": 6, "frequency_cm-1": 14, "speed_km_per_s": 2.0, "lifetime_ps": 1000, "percent_of_heat": 7.5}, {"branch": 3, "at": "q = (1/17, 0, 1/5)", "equivalent_wavevectors": 12, "frequency_cm-1": 49, "speed_km_per_s": 4.9, "lifetime_ps": 80, "percent_of_heat": 5.7}, {"branch": 3, "at": "q = (0, 0, 1/5)", "equivalent_wavevectors": 2, "frequency_cm-1": 43, "speed_km_per_s": 7.5, "lifetime_ps": 170, "percent_of_heat": 4.2}, {"branch": 2, "at": "q = (2/17, 0, 1/5)", "equivalent_wavevectors": 12, "frequency_cm-1": 46, "speed_km_per_s": 4.0, "lifetime_ps": 81, "percent_of_heat": 3.0}, {"branch": 5, "at": "q = (1/17, 0, 2/5)", "equivalent_wavevectors": 12, "frequency_cm-1": 85, "speed_km_per_s": 5.7, "lifetime_ps": 35, "percent_of_heat": 2.6}, {"branch": 1, "at": "q = (0, 0, 1/5)", "equivalent_wavevectors": 2, "frequency_cm-1": 10, "speed_km_per_s": 1.8, "lifetime_ps": 1300, "percent_of_heat": 1.9}, {"branch": 2, "at": "q = (0, 0, 1/5)", "equivalent_wavevectors": 2, "frequency_cm-1": 10, "speed_km_per_s": 1.8, "lifetime_ps": 1300, "percent_of_heat": 1.9}, {"branch": 2, "at": "q = (2/17, 1/17, 1/5)", "equivalent_wavevectors": 24, "frequency_cm-1": 53, "speed_km_per_s": 3.1, "lifetime_ps": 46, "percent_of_heat": 1.8}], "heat_capacity_weighted_anharmonic_linewidth_percent_of_frequency": 1.5, "cubic_forces_at_classical_thermal_displacements_percent_of_harmonic": 16, "four_phonon_percent_of_heat_carrying_phonons_scattering": 10, "tunnelling_percent_of_conductivity": 1}, "ground_state": {"method": "r²SCAN", "program": "dft", "energy_above_hull_meV_per_atom": 77, "magnetic_order": "none"}, "notes_on_the_results": {"notes": ["The conductivity would be 16% higher without four-phonon scattering, and 1% lower in the relaxation-time approximation.", "Our own correction for the longest sound waves, which phono3py's mesh samples poorly, gives 10% of the conductivity.", "By the fitted force constants, the lowest optical mode at Γ is 52 cm⁻¹, moving the atoms mostly perpendicular to c, with 72% of its kinetic energy on Ga and 28% on O (14% on O2 and 14% on O1); and the lowest mode of the waves that double the cell, at A, is 23 cm⁻¹, moving the atoms mostly perpendicular to c, with 60% of its kinetic energy on Au, 28% on Ga and 12% on O. Under 40 cm⁻¹ the fit can be off by tens of cm⁻¹, and can hide a weak instability. A mode can be low because its atoms are heavy, so these shares needn't show which atom is held most loosely.", "A separate calculation of its harmonic spectrum, by frozen waves, found no imaginary mode at its own wavevectors."]}, "run_times": {"this_property": ["Drawing of randomly displaced supercells: 1 s on 4 vCPUs (AMD EPYC).", "r²SCAN single point, 56 runs: from 9 s (40 atoms, 16 k-points) to 24 s (40 atoms, 24 k-points) on 16 vCPUs, summing to 12 min.", "r²SCAN single point, 56 runs: from 14 s (24 atoms, 24 k-points) to 34 s (32 atoms, 24 k-points) on 4 vCPUs (AMD EPYC), summing to 22 min.", "r²SCAN DFPT permittivity and Born charges with their ground state (8 atoms, 243 k-points, further k-points of its own for the field's response): 24 s on 4 vCPUs (AMD EPYC).", "phono3py and FourPhonon, phonon Boltzmann transport with three-phonon scattering and randomly sampled four-phonon processes, after a fit of force constants to given forces (8 atoms, 1,445 three-phonon q-points): 5.3 min on 16 vCPUs (AMD EPYC).", "Together these used 6.0 vCPU-hours."]}}